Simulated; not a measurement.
{"formula": "Sb2I2F11", "space_group": "C2", "property": "relaxed structure and formation energy", "method": {"name": "r²SCAN+rVV10", "program": "dft", "known_error": "On crystals of molecules or chains in our tests, it missed measured formation enthalpies by 0.07 eV per atom and volumes by 3% on average; but in 131 F-rich crystals, r²SCAN+rVV10, mostly without a U, made every volume smaller than the measured one, by 6% on average. Its competing phases and elements may have used any of our builds. Put on one zero, their energies agreed within 0.13 meV per atom in nine of ten, but about one magnetic run in fifty ended in another state."}, "notes": ["The values with spin–orbit coupling rest on a further run, with no atom moved. All the others leave it out.", "The hull is built from a list of measured and predicted phases of these elements, in the same method. Most of those were relaxed by a learned potential and then loosely by DFT, which in a few left the potential's cell as it was.", "A label such as F1 counts that element's sites, in the structure's order.", "The formation energy is relative to rhombohedral Sb, solid I₂ and F₂ molecules.", "Our list of phases has no other structure of this formula, so none was compared."], "caution": "Some of these results are doubtful; see the notes after them.", "structure": {"cell": {"a": 13.114, "b": 8.446, "c": 4.913, "beta": 108.94}, "sites": [["Sb", "4c", 0.1514, 0, 0.9808], ["I", "4c", 0.0639, 0.492, 0.3411], ["F", "2a", 0, 0.0375, 0], ["F", "4c", 0.0945, 0.8181, 0.7692], ["F", "4c", 0.1082, 0.1258, 0.6507], ["F", "4c", 0.1833, 0.8779, 0.317], ["F", "4c", 0.19, 0.1818, 0.2078], ["F", "4c", 0.2059, 0.4803, 0.0308]], "relaxed_in": "r²SCAN+rVV10", "before_relaxation": {"source": "a calculated one from the Materials Project", "space_group": "C2", "cell": {"a": 13.089, "b": 8.389, "c": 5.138, "beta": 107.65}, "sites": [["Sb", "4c", 0.1519, 0, 0.9751], ["I", "4c", 0.0633, 0.4946, 0.3474], ["F", "2a", 0, 0.0206, 0], ["F", "4c", 0.1002, 0.8241, 0.7491], ["F", "4c", 0.107, 0.1389, 0.6769], ["F", "4c", 0.1819, 0.8638, 0.2787], ["F", "4c", 0.1844, 0.1755, 0.2121], ["F", "4c", 0.2057, 0.4898, 0.0427]]}}, "values": {"formation_energy_eV_per_atom": -2.117, "energy_above_hull_meV_per_atom": 6, "cohesive_energy_eV_per_atom": 3.33, "band_gap_eV": 0.0, "states_at_fermi_level_per_eV_per_atom": null, "unenhanced_sommerfeld_coefficient_mJ_per_K2_per_mol_of_atoms": null, "density_g_per_cm3": 4.56, "volume_Å3_per_atom": 17.16, "magnetic_order": "none", "formation_energy_with_spin_orbit_eV_per_atom": -2.118, "band_gap_with_spin_orbit_eV": 0.0, "states_at_fermi_level_with_spin_orbit_per_eV_per_atom": null, "dimensions_of_bonding": 1, "is_polar": true, "nearest_neighbours_Å": {"Sb–F": 1.87, "I–I": 2.63}, "neighbours": {"Sb": "6 F at 1.87 to 2.04 Å [SbF₆ octahedron, angles 86 to 98°]", "I": "2 I at 2.63 and 3.22 Å (114° apart)", "F1": "2 Sb at 2.04 Å (162° apart)", "F2, F3, F4, F5 and F6": "1 Sb at 1.87 to 1.90 Å"}, "lowest_mixture_of_other_formulas": [{"formula": "SbI2F6", "space_group": "P-1", "share_of_atoms": 0.6, "formation_energy_eV_per_atom": -1.913, "structure_is_from": "the Materials Project"}, {"formula": "SbF5", "space_group": "I4/m", "share_of_atoms": 0.4, "formation_energy_eV_per_atom": -2.438, "structure_is_by_analogy": true}], "energy_above_that_mixture_meV_per_atom": 6}, "measured": ["Measured on I2Sb2F11 (phase not stated): density 3.92 g/cm³ (X-ray density, single crystal X-ray diffraction)."], "notes_on_the_results": {"notes": ["DFT reaches this structure both by itself and after a learned potential has taken the relaxation's first steps. No distortion of lower symmetry was looked for, except any that an order of spins or orbitals brings, so the crystal may be unstable against one.", "Through its 6 F, Sb shares a corner with 1 Sb (Sb–F–Sb 162°). That count leaves out I.", "The strongest bonds, judged by their lengths, form chains and separate Sb₂F₁₁ groups, and the shortest contact between those is F–F at 2.70 Å. That joins two of one kind of part, and not parts of different kinds.", "No moments survive from a start with parallel spins.", "In our runs, under 1% of the halogen-rich crystals that began from a measured structure were metals without moments. So the real crystal may distort, split its valences or take moments, and have a gap, though HSE06 seldom opened one in such a metal's own structure.", "No value is given for the states at the Fermi level or the Sommerfeld coefficient, since the states vary too steeply with energy there for an average to describe them."]}, "run_times": {"relaxation_and_ground_state": ["r²SCAN+rVV10 single point, 3 runs (15 atoms): from 14 s (72 k-points, light settings) to 24 s (36 k-points, spin-polarised) on 4 vCPUs (AMD EPYC), summing to 61 s.", "r²SCAN+rVV10 single point (15 atoms, 72 k-points, spin-polarised, light settings): 10 s on 16 vCPUs (AMD EPYC).", "r²SCAN+rVV10 relaxation, 5 runs (15 atoms): from 23 s (60 k-points, spin-polarised, 7 steps) to 55 s (360 k-points, 8 steps) on 16 vCPUs (AMD EPYC), summing to 2.6 min.", "r²SCAN+rVV10 single point with band energies (15 atoms, 192 k-points, bands at 242 k-points): 34 s on 16 vCPUs (AMD EPYC).", "r²SCAN+rVV10 single point with density of states (15 atoms, 75 k-points, 600-point k-mesh for the density of states): 22 s on 16 vCPUs (AMD EPYC).", "r²SCAN+rVV10+SOC single point with density of states (15 atoms, 75 k-points, 600-point k-mesh for the density of states): 69 s on 16 vCPUs (AMD EPYC).", "Together these used 82 vCPU-minutes."]}}